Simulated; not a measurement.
{"formula": "SbAsTeSe2", "space_group": "R3m", "property": "point defect", "of": {"defect": "Sn on Sb's site"}, "method": {"name": "r²SCAN+rVV10 supercell at one k-point, searched from several starting structures in PBEsol, corrected for its size, and set against HSE06's band edges", "program": "VASP 6.6.1, with our DFT code for the band edges and the permittivity, and pydefect 0.10.1 for the correction"}, "notes": ["Only the nearest neighbours are listed, so longer bonds may be left out.", "The remaining notes are on the crystal's structure and ground state.", "The ground state's two gaps alone don't show whether spin–orbit coupling has inverted the bands.", "Without spin–orbit coupling, a narrow gap in r²SCAN+rVV10 of a compound of Sb, Te, Hg or Tl can be too wide as well as too narrow.", "With spin–orbit coupling a gap in r²SCAN+rVV10 is usually too narrow, unless the bands are inverted, so it needn't be nearer the real one than the gap without."], "structure": {"cell": {"a": 3.994, "c": 29.117}, "sites": [["Sb", "3a", 0, 0, 0], ["As", "3a", 0, 0, 0.2115], ["Te", "3a", 0, 0, 0.8235], ["Se", "3a", 0, 0, 0.3875], ["Se", "3a", 0, 0, 0.6035]], "relaxed_in": "r²SCAN+rVV10", "starting_structure": "a calculated one, made by putting other elements into a structure from the Materials Project or the Crystallography Open Database and relaxing it with the learned potential PET-OMat"}, "values": {"host_band_gap_eV": 0.48, "stable_charges": [1, -1], "transition_levels": [{"charges": "+1/-1", "above_valence_band_eV": 0.16, "below_conduction_band_eV": 0.32}], "formation_energy_with_fermi_level_at_valence_band_top_eV": {"+1": 0.04, "-1": 0.36}, "formation_energy_with_fermi_level_in_mid_gap_eV": 0.12, "growth_for_these_energies": {"favours_the_defect": "most", "chemical_potentials_from_elements_at_0_K_eV": {"Sn": -0.87, "Sb": -0.38}, "in_equilibrium_with": ["the phases into which the crystal would decompose, in its place", "elemental As", "solid As₂Se₃ from the Materials Project", "solid Sb₂Se₃ from the Materials Project", "solid SnSe₂ from the Materials Project"]}}, "ground_state": {"method": "r²SCAN+rVV10", "program": "our DFT code", "energy_above_hull_meV_per_atom": 6, "magnetic_order": "none"}, "notes_on_the_results": {"notes": ["Charges from +1 to −1 were calculated, in a supercell of 50 atoms whose images lie 10.6 Å apart. There, at one mean-value k-point, away from Γ, VASP relaxed nine defect structures with PBEsol, and then, with r²SCAN+rVV10, the best at each charge that the defect held. A relaxation stops, often at its first step in the second functional, once it is predicted to gain under 4 meV more in the first or 8 meV in the second, and that gain is counted. One that runs out of steps may have up to 50 meV left. The size correction (after Kumagai and Oba) uses a static permittivity of 20 to over 200 by axis, from our DFT code's perturbation theory with r²SCAN. That functional gives this crystal a direct gap of only 0.30 eV, so the permittivity is a rough one, from a coarse k-mesh that avoids the points of high symmetry.", "Aligned by the mean electrostatic potential, HSE06's valence-band top lies 0.11 eV below r²SCAN+rVV10's, and its conduction-band bottom 0.10 eV above r²SCAN+rVV10's, whose gap is 0.27 eV with the supercell's settings. These values leave out spin–orbit coupling, which narrows the ground state's gap by 0.13 eV. Unless it is said below, a deep level stays put while those edges move, so its depth changes by that edge's shift.", "The level (+1/−1) takes more than one electron at once (negative U), and there the charge 0 lies 0.16 eV higher by a hydrogen-like estimate.", "At a charge of −1, it has 6 Se at 2.87 to 3.00 Å, where Sb had 6 Se at 2.79 to 2.95 Å. At a charge of +1, it has 6 Se at 2.72 to 2.83 Å, where Sb had 6 Se at 2.79 to 2.95 Å.", "These energies put the crystal 6 meV per atom above its competing phases of other formulas, which is within the functional's error, so it is taken as level with them, which narrows the chemical potentials' range or fixes them.", "With the Fermi level less than 0.12 eV below the conduction-band bottom its energy is below zero, so it would form until it had pushed the Fermi level back."], "on_the_method": {"known_error": "Twenty donors' levels were 0.15 eV from measured ones on average, but the seven deeper than 0.1 eV were 0.4 off and the worst 1.4; formation energies were 0.5 eV off for Schottky and Frenkel pairs, nearly all in halides, and a like calculation of neutral oxygen vacancies was 0.8 eV off."}}, "run_times": {"this_property": ["Our DFT code, r²SCAN single point, 2 runs (5 atoms): 6 s (100 k-points) and 8 s (392 k-points) on 4 vCPUs (AMD EPYC).", "Our DFT code, r²SCAN single point with band energies, 3 runs (5 atoms, 200 k-points): from 6 s (bands at 3 k-points) to 18 s (bands at 104 k-points) on 4 vCPUs (AMD EPYC), summing to 32 s.", "Our DFT code, HSE06 single point with band energies (5 atoms, 121 k-points, bands at 6 k-points): 71 s on 16 vCPUs (Intel Xeon).", "Our DFT code, r²SCAN single point with band energies (5 atoms, 169 k-points, bands at 4 k-points): 5 s on 4 vCPUs (AMD EPYC 9R45).", "Our DFT code, r²SCAN DFPT permittivity and Born charges with their ground state (5 atoms, 100 k-points): 3.9 min on 4 vCPUs (AMD EPYC 9R45).", "Our DFT code, r²SCAN DFPT Γ-point phonons with their ground state (5 atoms, 100 k-points): 17 min on 4 vCPUs (Intel Xeon Platinum 8375C).", "pydefect, finite-size charge corrections, 8 runs: 2 to 4 s each on 4 vCPUs (AMD EPYC), summing to 23 s.", "Its runs, timed or not, include those on the perfect crystal, and any on an element, but not those behind its hull of competing phases."]}}